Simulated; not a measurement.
{"formula": "SrHfAs2", "space_group": "R-3m", "property": "orbital make-up of the electronic states", "method": {"name": "r²SCAN, with Löwdin's projections of the states", "program": "our DFT code", "known_error": "In our tests on 61 crystals, our DFT code and VASP agreed within 0.05 eV on a centre and 1 point on a share nine times in ten, but another choice of orbitals often changes a share by 10 to 60% of itself, and typically moves a centre by 0.1 eV, or by 0.3 for an early metal's d and 0.7 for a metal's p."}, "notes": ["Our DFT code projects the states on free atoms' orbitals, made orthogonal by Löwdin's method, and our own script averages over energy, so counts and shares are approximate.", "A shell's centre is the mean energy of the middle 80% of its filled states, over all its element's atoms, and its marks are the means around their 10% and 90% points. Its count includes its share of the bonds, so a formally empty shell has one too.", "Energies are from the Fermi level, and states are counted down to −17 eV. A shell may have gaps between its marks, so its centre is a mean and needn't be a level. Weight in a distant band can pull a mark far out, and the centre too.", "Densities of states are of both spins, and are converged to about 5%, except beside narrow peaks and in dips. Those at the Fermi level are averaged over about 0.1 eV, so beside a steep edge they take in its tail.", "The rest of the states lies in shells that aren't named, such as most elements' outer s, or in no orbital, as between the atoms. Most metals' empty p shells aren't projected on, so their neighbours' counts and shares take in part of that weight.", "The empty d shell of Sr is projected on for the shares, and not for the counts.", "The d shell of Sr is wide enough to take in part of the neighbours' states, so its weight at the Fermi level can be too high.", "These states are calculated without spin–orbit coupling, which would split Hf 5d."], "values": {"filled_shells": {"Hf 5d": {"electrons_per_atom": 2.7, "centre_eV": null, "lower_mark_eV": null, "upper_mark_eV": -1.5}, "As 4s": {"electrons_per_atom": 1.6, "centre_eV": -10.56, "lower_mark_eV": -11.3, "upper_mark_eV": -8.9}, "As 4p": {"electrons_per_atom": 4.3, "centre_eV": -2.49, "lower_mark_eV": -4.1, "upper_mark_eV": -1.1}}, "states_at_the_fermi_level_per_eV_per_atom": 0.098, "mean_states_per_eV_per_atom_in_ranges_from_the_fermi_level": {"−1.5 to 0 eV": 0.37, "−0.3 to 0 eV": 0.093, "0 to 0.3 eV": 0.11, "0 to 1.5 eV": 0.31}, "shares_at_the_fermi_level_percent": {"As 4p": 41, "Hf 5d": 35, "Sr 4d": 21, "the rest": 3}, "states_at_the_fermi_level_per_eV_per_atom_of_its_element": {"Sr 4d": 0.081, "Hf 5d": 0.14, "As 4s": 0.001, "As 4p": 0.08}}, "structure": {"cell": {"a": 4.019, "c": 21.134}, "sites": [["Sr", "3a", 0, 0, 0], ["Hf", "3b", 0, 0, 0.5], ["As", "6c", 0, 0, 0.2368]], "relaxed_in": "r²SCAN", "starting_structure": "a calculated one from the Alexandria database"}, "ground_state": {"method": "r²SCAN", "program": "our DFT code", "energy_above_hull_meV_per_atom": 0, "magnetic_order": "none"}, "notes_on_the_results": {"notes": ["Part of Hf 5d lies far down, among the s bands, which pull its lower mark down to −8.9 eV, and can pull its centre too, which comes out at −3.14 eV, so neither is given as a value.", "Within 1.5 eV of the Fermi level the density of states, per eV and atom and averaged over about 0.1 eV, is highest (0.77) at −1.45 eV. Within 1.5 eV of the Fermi level it is lowest (0.090) at −0.10 eV."]}, "run_times": {"this_property": ["Our DFT code, r²SCAN single point with density of states, 2 runs (4 atoms, 10×10×10 k-mesh, 19×19×19 k-mesh for the density of states): 14 to 17 s each on 16 vCPUs (AMD EPYC).", "Of these, the runs added for the analysis of the shells (methods run: r²SCAN) used 4.5 vCPU-minutes.", "Of these, the runs added for the analysis of the Fermi level (methods run: r²SCAN) used 3.7 vCPU-minutes.", "A calculation may also rest on runs that weren't added for it."]}}